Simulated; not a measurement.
{"title": "On bare α-Al₂O₃(0001), COCl₂ hands one Cl to one Al atom, while the rest of it bonds to an O atom", "sort": "barrier of a ligand's transfer to an oxide", "process": "A model of a step in thermal atomic layer etching. Materials and reagents are varied systematically, so this pair needn't be a known or workable etch.", "equation": "O* + COCl₂ → O–COCl* + Cl*", "notation": "A star marks what is bound to the surface. Each gas is the one written molecule, though some would condense or form dimers, as those of Al and Ga do strongly.", "surface": "bare α-Al₂O₃(0001). The reacting atom is one of the top Al atoms, chosen for its low coordination. It starts with 3 O as neighbours. Only paths that hand the ligand to that atom were searched.", "series": [{"series": "On oxides, COCl₂ hands one Cl to a metal atom, while the rest of it bonds to an O atom", "what_changes": "the surface", "here": "bare α-Al₂O₃(0001)"}, {"series": "On bare α-Al₂O₃(0001), a reagent hands one Cl to one Al atom, while the rest of it bonds to an O atom", "what_changes": "the reagent", "here": "COCl₂"}, {"series": "On bare α-Al₂O₃(0001), a compound of C hands one Cl to one Al atom, while the rest of it bonds to an O atom", "what_changes": "the ligands that stay", "here": "COCl₂"}], "method": {"slab": "The slab was cut from the bulk crystal, with 4 Al–O₃–Al layers, of which the lowest is held. Its back is bare and relaxed. For this record DFT relaxed all but the 35 held atoms of the slab's 140 (Al₅₆O₈₄), in a periodic cell of 12.58 by 12.58 Å at 120° (1.37 nm²) that is 25 Å high.", "dft": "Plane-wave PAW DFT, with a cutoff of 540 eV (around which the plane waves fade out), the Γ point alone, Gaussian smearing of 0.02 eV and a dipole correction. Each gas is one molecule in a box, at the same cutoff. Structures were converged on r²SCAN+rVV10's own forces, to 0.03 eV/Å unless a doubt says otherwise, by our optimiser, in which a learned potential only chooses the next point. Each energy is then a single point with a search for lower electronic states, magnetic ones included. The values in HSE06-D3(BJ), rev-vdW-DF2, RPBE and ωB97M-V are such single points on r²SCAN+rVV10's structures, and not those methods' own minima or saddles. RPBE has no dispersion term, so can put a state that dispersion binds, as it does a large adsorbed molecule, far too high.", "search": "Paths were searched with the potential PET-MAD (PET-MAD-S 1.6, learned from r²SCAN without spin), with D3(BJ) added. From 16 choices of reacting atoms it relaxed 195 poses with the bonds half made, tried to climb from 7 of them to saddles, and drove the bonds from 20 other starts, and found 19 paths, repeats included. The choices were of these sorts: C goes to a bridging O of the same Al atom; C goes to a bridging O that isn't bonded to that Al atom. 6 of the lowest paths were then tried in DFT. The record gives one that runs downhill from the gas if there is one, and otherwise the lowest, preferring those without side reactions. Each saddle has a negative curvature in DFT, and was followed down on both sides. A lower path, or another reaction altogether, may exist. Any barrier between the gas and the path's start wasn't searched for in DFT.", "zero_point_terms": "They are harmonic, from the vibrations of 10 atoms at and around the reacting bonds, with all the others held.", "warnings": "The optimiser's points go through the program's interface for dynamics, which can warn of a trajectory's energy whenever the search jumps to an unrelated structure. A real change of electronic state at a given structure shows against its single point, and is then listed as a doubt."}, "known_errors": ["This sort of step hasn't been checked against measurements on surfaces.", "A search with twice the effort and another seed led DFT to a highest saddle or a product over 0.1 eV lower in 8 of 28 repeated cases (by up to 1.19 eV), and to another sort of outcome in 3. On bare oxides alone, it found a lower one in 4 of 7. A finer k-mesh changed 14 cases' energies by 0.003 eV on average (0.4% of their mean size), and by at most 0.01.", "Molecules and crystals passed our check of the changes between like cases, against measured or tabulated enthalpies, which include the vibrations that these energies lack. r²SCAN+rVV10's mean errors, with their shares of the enthalpies' mean size, were 0.17 eV (5%) for 19 sublimations of halides, 0.10 eV (9%) for 13 gaseous dimers and adducts, 0.31 eV (33%) for 9 gas reactions that each exchange two to four F for Cl (half of it from InF₃ alone) and 0.33 eV (35%) for 4 reactions that form gaseous acetylacetonates. In the first two groups its values mostly lie above the enthalpies. On r²SCAN+rVV10's structures the four shares were 4, 8, 50 and 52% in HSE06-D3(BJ); 11, 10, 39 and 46% in rev-vdW-DF2; 43, 42, 41 and 53% in RPBE; 4, 5, 35 and 24% in ωB97M-V.", "Energies are electronic ones, extrapolated to no smearing, with no zero-point, thermal or entropy terms and no spin–orbit coupling. They hold for this slab and coverage, and the slab's size wasn't varied for this case.", "Products in which the halogen has also taken the site of one of the surface's O weren't sought, so the series leave out the few that turned up. "], "doubts": ["Some of these results are doubtful; see the notes after them."], "reacting_bonds": {"site_and_mechanism": "C goes to a bridging O of the same Al atom", "bonds_to_form": ["Cl144–Al139", "C141–O126"], "bonds_to_break": ["C141–Cl144"], "bonds_free_to_break_or_stay": ["O126–Al139"]}, "outcome": "One saddle was found on the path.", "values": [{"quantity": "barrier", "definition": "The energy of the saddle less that of the adsorbed complex. The path itself starts 0.32 eV above the latter, and no barrier between those two was calculated.", "eV": {"r²SCAN+rVV10": 0.69, "HSE06-D3(BJ)": 0.83, "rev-vdW-DF2": 0.63, "RPBE": 0.87, "ωB97M-V": 0.92}, "agreement": "The slab's 4 methods with dispersion span 0.29 eV, or 42% of r²SCAN+rVV10's value.", "zero_point_term_to_add_eV": {"r²SCAN+rVV10": -0.04}}, {"quantity": "saddle's energy from the gas", "definition": "The energy of the saddle less that of the reactants apart. It's negative where the saddle lies below the gas's level.", "eV": {"r²SCAN+rVV10": -0.31, "HSE06-D3(BJ)": -0.21, "rev-vdW-DF2": -0.22, "RPBE": 0.62, "ωB97M-V": -0.08}, "agreement": "The slab's 4 methods with dispersion agree on the sign, and span 0.23 eV, or 74% of r²SCAN+rVV10's value. RPBE, without dispersion, has the opposite sign to r²SCAN+rVV10.", "zero_point_term_to_add_eV": {"r²SCAN+rVV10": 0.0}}, {"quantity": "reverse barrier", "definition": "The energy of the saddle less that of the path's end.", "eV": {"r²SCAN+rVV10": 2.15, "HSE06-D3(BJ)": 2.23, "rev-vdW-DF2": 2.09, "RPBE": 2.53, "ωB97M-V": 2.37}, "agreement": "The slab's 4 methods with dispersion span 0.28 eV, or 13% of r²SCAN+rVV10's value.", "zero_point_term_to_add_eV": {"r²SCAN+rVV10": -0.05}}, {"quantity": "adsorption energy", "definition": "The energy of the adsorbed complex less that of the reactants apart. It's negative where the gas binds, before it reacts. Only places near the reacting sites were searched.", "eV": {"r²SCAN+rVV10": -1.0, "HSE06-D3(BJ)": -1.05, "rev-vdW-DF2": -0.85, "RPBE": -0.25, "ωB97M-V": -1.0}, "agreement": "The slab's 4 methods with dispersion agree on the sign, and span 0.20 eV, or 20% of r²SCAN+rVV10's value. RPBE, without dispersion, has the same sign as r²SCAN+rVV10.", "zero_point_term_to_add_eV": {"r²SCAN+rVV10": 0.04}}, {"quantity": "reaction energy", "definition": "The energy of the path's end less that of the reactants apart. It's negative where the step releases energy. The product is the minimum in which this path ends, and may not be the lowest.", "eV": {"r²SCAN+rVV10": -2.46, "HSE06-D3(BJ)": -2.44, "rev-vdW-DF2": -2.31, "RPBE": -1.91, "ωB97M-V": -2.46}, "agreement": "The slab's 4 methods with dispersion agree on the sign, and span 0.15 eV, or 6% of r²SCAN+rVV10's value. RPBE, without dispersion, has the same sign as r²SCAN+rVV10.", "zero_point_term_to_add_eV": {"r²SCAN+rVV10": 0.04}}, {"quantity": "reaction energy to the lowest product found", "definition": "The same equation's energy, to the lowest product of a separate search over sites and conformers, which a learned potential proposed and DFT relaxed. No path to that product was calculated. This case's series take this value. Its route or site: C goes to a bridging O of the same Al atom. In it O118 is bonded to C141 and Al139; Al139 is bonded to O126, O130, O118 and Cl144; C141 is bonded to O142, O118 and Cl143; Cl144 is bonded to Al139.", "eV": {"r²SCAN+rVV10": -2.54, "HSE06-D3(BJ)": -2.52, "rev-vdW-DF2": -2.38, "RPBE": -1.88, "ωB97M-V": -2.56}, "agreement": "The slab's 4 methods with dispersion agree on the sign, and span 0.18 eV, or 7% of r²SCAN+rVV10's value. RPBE, without dispersion, has the same sign as r²SCAN+rVV10."}], "rate_constants": {"about": "log₁₀ of rates in s⁻¹ over one saddle at one site, by harmonic transition-state theory. Each takes its method's energies, and r²SCAN+rVV10's quantum vibrations of the atoms that the zero-point terms cover, with those under 50 cm⁻¹ raised to that. The spread is that of the methods with dispersion. It isn't the whole error, since tunnelling, other paths, anharmonic motion and the other atoms' entropy are left out. None is given where a barrier is too low for the theory, or from a molecule that the method binds by under 3kT. They haven't been checked against measurements, and aren't rates of growth or etching.", "tables": [{"of": "From the gas over the saddle. It's for a free site and an ideal gas at 1 Torr, and holds while adsorbed molecules mostly desorb again. None is given where they would mostly fill the site.", "rates": [{"celsius": 150, "log10_per_second": {"r²SCAN+rVV10": 3.9, "HSE06-D3(BJ)": 2.8, "rev-vdW-DF2": 2.9, "RPBE": -7.1, "ωB97M-V": 1.2}, "spread_in_decades": 2.7}, {"celsius": 250, "log10_per_second": {"r²SCAN+rVV10": 3.4, "HSE06-D3(BJ)": 2.5, "rev-vdW-DF2": 2.5, "RPBE": -5.6, "ωB97M-V": 1.2}, "spread_in_decades": 2.2}, {"celsius": 350, "log10_per_second": {"r²SCAN+rVV10": 3.0, "HSE06-D3(BJ)": 2.3, "rev-vdW-DF2": 2.3, "RPBE": -4.5, "ωB97M-V": 1.2}, "spread_in_decades": 1.8}]}, {"of": "From the adsorbed complex over the saddle. The molecule can desorb instead, so this doesn't rank gases by how readily they react.", "rates": [{"celsius": 150, "log10_per_second": {"r²SCAN+rVV10": 4.7, "HSE06-D3(BJ)": 3.0, "rev-vdW-DF2": 5.4, "RPBE": 2.5, "ωB97M-V": 2.0}, "spread_in_decades": 3.4}, {"celsius": 250, "log10_per_second": {"r²SCAN+rVV10": 6.2, "HSE06-D3(BJ)": 4.8, "rev-vdW-DF2": 6.8, "RPBE": 4.5, "ωB97M-V": 4.0}, "spread_in_decades": 2.8}, {"celsius": 350, "log10_per_second": {"r²SCAN+rVV10": 7.2, "HSE06-D3(BJ)": 6.1, "rev-vdW-DF2": 7.8, "RPBE": 5.8, "ωB97M-V": 5.4}, "spread_in_decades": 2.4}]}, {"of": "Backwards from the path's end over the saddle.", "rates": [{"celsius": 150, "log10_per_second": {"r²SCAN+rVV10": -12.2, "HSE06-D3(BJ)": -13.2, "rev-vdW-DF2": -11.6, "RPBE": -16.8, "ωB97M-V": -14.9}, "spread_in_decades": 3.3}, {"celsius": 250, "log10_per_second": {"r²SCAN+rVV10": -7.4, "HSE06-D3(BJ)": -8.2, "rev-vdW-DF2": -6.9, "RPBE": -11.1, "ωB97M-V": -9.6}, "spread_in_decades": 2.7}, {"celsius": 350, "log10_per_second": {"r²SCAN+rVV10": -4.1, "HSE06-D3(BJ)": -4.7, "rev-vdW-DF2": -3.7, "RPBE": -7.2, "ωB97M-V": -5.9}, "spread_in_decades": 2.2}]}]}, "states": {"about": "All of these are r²SCAN+rVV10's, unless a key names another method. An atom's number is its place in the cell, and a bonded neighbour is any atom within about 1.3 times the sum of the covalent radii, which at a saddle can be a mere contact. Energies count from the surface before the step, with any arriving gas far away. An imaginary wavenumber is from DFT's curvature along a direction that the optimiser's model gave, so its size is a lower limit. Stiff vibrations are the harmonic ones above 1300 cm⁻¹, of the atoms around the reacting bonds alone. A slab's gap and edges are those of the whole thin slab at its k-points, surface states and underside included, so they aren't the material's own. Where a molecule has no bound empty level, its LUMO is a state of its box. The dipole is the whole cell's, and is positive where its positive end is on top.", "in_order": [{"state": "the surface before the step", "is": "a minimum", "lengths_Å": {"O126–Al139": 1.69}, "bonded_neighbours_Å": {"O126": "Al139 1.69, Al112 1.80, Al105 1.89", "Al139": "O126 1.69, O130 1.69, O118 1.69"}, "bader_charges_e": {"O126": -1.71, "Al139": 2.55}, "gap_eV": {"r²SCAN+rVV10": 5.37, "HSE06-D3(BJ)": 6.18}, "band_edges_from_the_vacuum_eV": {"r²SCAN+rVV10": {"highest_filled": -6.65, "lowest_empty": -1.28}, "HSE06-D3(BJ)": {"highest_filled": -7.37, "lowest_empty": -1.19}}, "dipole_e_Å": 0.01}, {"state": "the arriving gas", "is": "a molecule of COCl₂", "lengths_Å": {"C141–Cl144": 1.74}, "stiff_vibrations_per_cm": [1856], "bonded_neighbours_Å": {"C141": "O142 1.18, Cl143 1.74, Cl144 1.74", "Cl144": "C141 1.74"}, "bader_charges_e": {"C141": 1.42, "Cl144": -0.14}, "homo_lumo_gap_eV": {"r²SCAN+rVV10": 5.43, "HSE06-D3(BJ)": 6.68}}, {"state": "the adsorbed complex", "is": "a minimum off the path, the lowest that was found with the gas whole, which may lie at another site", "energy_eV": -1.0, "lengths_Å": {"C141–Cl144": 1.71, "O142–Al136": 1.94, "C141–Al136": 2.89}, "stiff_vibrations_per_cm": [1701], "bonded_neighbours_Å": {"Al136": "O115 1.71, O127 1.71, O123 1.71, O142 1.94", "C141": "O142 1.21, Cl143 1.69, Cl144 1.71", "O142": "C141 1.21, Al136 1.94", "Cl144": "C141 1.71"}, "bader_charges_e": {"Al136": 2.58, "C141": 1.35, "O142": -1.26, "Cl144": -0.07, "sum over the atoms from the gas": -0.01}, "gap_eV": {"r²SCAN+rVV10": 2.31, "HSE06-D3(BJ)": 3.49}, "dipole_e_Å": 0.52, "other_bonds_since_the_reactants": "Al136–O142 formed"}, {"state": "the path's start", "is": "a minimum", "energy_eV": -0.68, "lengths_Å": {"Cl144–Al139": 2.48, "C141–O126": 2.91, "C141–Cl144": 1.84, "O126–Al139": 1.71}}, {"state": "the saddle", "is": "a saddle", "energy_eV": -0.31, "lengths_Å": {"Cl144–Al139": 2.21, "C141–O126": 2.15, "C141–Cl144": 2.3, "O126–Al139": 1.77}, "angles_deg": {"C141–Cl144–Al139": 79, "O126–Al139–Cl144": 99, "Cl144–C141–O126": 87, "Al139–O126–C141": 93}, "imaginary_wavenumber_per_cm": 243, "stiff_vibrations_per_cm": [2004], "bonded_neighbours_Å": {"O126": "Al139 1.77, Al112 1.86, Al105 2.01", "Al139": "O130 1.71, O118 1.71, O126 1.77, Cl144 2.21", "C141": "O142 1.15, Cl143 1.66", "Cl144": "Al139 2.21"}, "bader_charges_e": {"O126": -1.54, "Al139": 2.56, "C141": 1.48, "Cl144": -0.61, "sum over the atoms from the gas": -0.2}, "gap_eV": {"r²SCAN+rVV10": 2.69, "HSE06-D3(BJ)": 3.87}, "dipole_e_Å": -0.1, "other_bonds_since_the_reactants": "O84–Al140 and O92–Al140 formed"}, {"state": "the path's end", "is": "a minimum", "energy_eV": -2.46, "lengths_Å": {"Cl144–Al139": 2.12, "C141–O126": 1.27, "C141–Cl144": 3.78, "O126–Al139": 1.97}, "stiff_vibrations_per_cm": [1619], "bonded_neighbours_Å": {"O126": "C141 1.27, Al139 1.97", "Al139": "O130 1.73, O118 1.73, O126 1.97, Cl144 2.12", "C141": "O142 1.25, O126 1.27, Cl143 1.74", "Cl144": "Al139 2.12"}, "bader_charges_e": {"O126": -1.36, "Al139": 2.56, "C141": 1.93, "Cl144": -0.84, "sum over the atoms from the gas": -0.4}, "gap_eV": {"r²SCAN+rVV10": 4.63, "HSE06-D3(BJ)": 5.85}, "dipole_e_Å": -0.42, "other_bonds_since_the_reactants": "Al140–O142 formed, and Al105–O126 and Al112–O126 parted"}]}, "structures": {"about": "Positions in Å of the reacting groups and the atoms that hold them, with the vacuum along +z. The minima and saddles are r²SCAN+rVV10's. The slab is periodic in its plane, so two bonded atoms may be printed a cell apart.", "the path's start": "Al105 9.88 6.73 11.46; Al112 7.20 6.21 11.75; O118 10.54 3.56 12.60; O126 8.72 5.80 12.62; O130 7.70 3.09 12.62; Al139 8.98 4.15 12.96; Al140 8.09 8.82 12.70; C141 9.32 6.21 15.44; O142 10.40 6.63 15.46; Cl143 7.84 7.07 15.52; Cl144 9.00 4.40 15.42", "the saddle": "Al105 9.92 6.74 11.48; Al112 7.19 6.20 11.79; O118 10.52 3.57 12.58; O126 8.71 5.78 12.77; O130 7.70 3.09 12.58; Al139 8.98 4.07 13.15; Al140 8.08 8.84 12.26; C141 9.00 6.41 14.81; O142 10.08 6.79 14.96; Cl143 7.49 6.93 15.25; Cl144 8.94 4.18 15.36", "the path's end": "Al105 9.98 6.83 11.24; Al112 7.05 6.24 11.62; O118 10.45 3.59 12.60; O126 8.61 5.61 13.81; O130 7.72 3.11 12.64; Al139 9.04 3.71 13.59; Al140 8.11 8.69 13.08; C141 8.36 6.44 14.75; O142 8.26 7.68 14.67; Cl143 8.07 5.80 16.34; Cl144 9.30 2.86 15.51"}, "notes_on_the_results": {"doubts": ["In the path's end the slab's own bonds Al105–O126 and Al112–O126 have also parted, and its energy includes that rebuilding.", "In the adsorbed complex, from which the barrier counts, the gas is bonded to Al136 and not to the reacting site. In r²SCAN+rVV10 0.32 eV of that value is its move from there to the path's start."]}, "run_times": ["search for a molecule's low forms with the learned potential OrbMol-v2 (4 atoms): 11 s on 8 vCPUs (AMD EPYC).", "search for the step's paths with the learned potential PET-MAD and D3(BJ) (144 atoms): 3,895 s on 16 vCPUs (AMD EPYC).", "r²SCAN+rVV10 relaxation, with the learned potential PET-MAD choosing the steps, 8 runs (140 to 144 atoms): 40 to 116 s each on 16 vCPUs (AMD EPYC, Intel Xeon).", "r²SCAN+rVV10 single point, with a search for lower electronic states, 11 runs (140 to 144 atoms): 49 to 144 s each on 16 vCPUs (AMD EPYC, Intel Xeon).", "r²SCAN+rVV10 relaxation of a molecule in the DFT code, with the learned potential PET-MAD choosing the steps (4 atoms): 28 s on 8 vCPUs (Intel Xeon).", "r²SCAN+rVV10 single point of a molecule in the DFT code, with a search for lower electronic states (4 atoms): 31 s on 8 vCPUs (Intel Xeon).", "r²SCAN+rVV10 search for saddles and their ends in the DFT code, with the learned potential PET-MAD choosing the steps (144 atoms): 877 s on 16 vCPUs (AMD EPYC).", "search for the lowest product with the learned potential PET-MAD and D3(BJ) (144 atoms): 741 s on 16 vCPUs (AMD EPYC).", "rev-vdW-DF2 single point, with a search for lower electronic states, 2 runs (140 to 144 atoms): 45 to 58 s each on 16 vCPUs (AMD EPYC, Intel Xeon).", "RPBE single point, with a search for lower electronic states, 2 runs (140 to 144 atoms): 26 to 44 s each on 16 vCPUs (AMD EPYC, Intel Xeon).", "HSE06-D3(BJ) single point, with a search for lower electronic states (144 atoms): 468 s on 16 vCPUs (AMD EPYC 9755).", "ωB97M-V single point, with a search for lower electronic states (144 atoms): 738 s on 16 vCPUs (AMD EPYC).", "rev-vdW-DF2 single point of a molecule in the DFT code, with a search for lower electronic states (4 atoms): 19 s on 8 vCPUs (AMD EPYC).", "RPBE single point of a molecule in the DFT code, with a search for lower electronic states (4 atoms): 8 s on 8 vCPUs (AMD EPYC).", "HSE06-D3(BJ) single point of a molecule in the DFT code, with a search for lower electronic states (4 atoms): 23 s on 8 vCPUs (AMD EPYC).", "ωB97M-V single point of a molecule in the DFT code, with a search for lower electronic states (4 atoms): 36 s on 8 vCPUs (AMD EPYC).", "HSE06-D3(BJ) single point, with a search for lower electronic states (140 atoms): 14 s on one H200.", "ωB97M-V single point, with a search for lower electronic states (140 atoms): 20 s on one H200.", "rev-vdW-DF2 single points on 3 structures in the DFT code, with a search for lower electronic states (144 atoms): 140 s on 16 vCPUs (AMD EPYC).", "RPBE single points on 3 structures in the DFT code, with a search for lower electronic states (144 atoms): 154 s on 16 vCPUs (Intel Xeon).", "HSE06-D3(BJ) single points on 3 structures in the DFT code, with a search for lower electronic states (144 atoms): 912 s on 16 vCPUs (Intel Xeon).", "ωB97M-V single points on 3 structures in the DFT code, with a search for lower electronic states (144 atoms): 5,265 s on 16 vCPUs (Intel Xeon).", "r²SCAN+rVV10 force constants by finite differences in the DFT code, 4 runs (140 to 144 atoms): 232 to 1,752 s each on 16 vCPUs (AMD EPYC, Intel Xeon).", "r²SCAN+rVV10 force constants by finite differences in the DFT code (4 atoms): 76 s on 8 vCPUs (AMD EPYC)."]}